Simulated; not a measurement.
{"formula": "FeAl2Cl8", "space_group": "C2/m", "property": "magnetic ordering temperature, exchange couplings and magnons", "method": {"name": "r²SCAN+U+rVV10 (U = 2.5 eV on Fe) fit to collinear orders' energies, with a classical Monte Carlo", "program": "The DFT code and UppASD 6.0.2", "known_error": "On oxides and fluorides with a U it was mostly too low, and came within a quarter of the measured ordering temperature for 7 of 9 in our first test but only 1 of 11 in a second, where it gave 0.1 to 2 times the measured one, and it was far too high for a ferromagnetic iodide."}, "notes": ["These values belong to the calculated collinear order, which may well not be the real one, and another order would have others.", "The couplings are from the energies of collinear orders, with the relaxed crystal held. 10 runs were made, in cells of up to 22 atoms. The k-meshes have 16 to 24 points.", "The magnons are from linear spin-wave theory without anisotropy.", "The Curie–Weiss temperature is much rougher than an ordering temperature, and can have the wrong sign where couplings compete.", "A coupling's neighbours are the number of such pairs that an atom of its first site has, on average.", "With the same couplings, quantum spins S would have mean-field and Curie–Weiss temperatures (S + 1)/S times as large as these classical ones.", "With a U the couplings and magnons may still be too strong. Classical spins order too low, which can hide that in the temperature.", "The remaining notes are on the crystal's structure and ground state.", "In our tests on five chlorides and bromides, the gap in r²SCAN with a U was up to 1.5 eV too narrow.", "r²SCAN+U+rVV10 can choose the wrong magnetic order, or give one to a crystal that really has none."], "caution": "The crystal's structure or ground state is in some doubt; see the notes after the results.", "values": {"neel_temperature_K": 1.3, "mean_field_temperature_K": 1.8, "curie_weiss_temperature_K": -1.9, "model_keeps_the_order": true, "magnon_bandwidth_meV": 0.24, "fastest_magnon_speed_km_per_s": 0.17, "slowest_magnon_speed_km_per_s": 0.1, "mean_spins_with_what_they_induce_μB": {"Fe": 4.0}, "chief_couplings": [{"pair": "Fe–Fe", "distance_Å": 5.91, "neighbours": 2, "spins": "opposed", "J_meV": -0.1}, {"pair": "Fe–Fe", "distance_Å": 7.31, "neighbours": 4, "spins": "opposed", "J_meV": -0.07}, {"pair": "Fe–Fe", "distance_Å": 7.53, "neighbours": 2, "spins": "parallel", "J_meV": -0.01}, {"pair": "Fe–Fe", "distance_Å": 9.12, "neighbours": 4, "spins": "parallel", "J_meV": 0.0}]}, "structure": {"cell": {"a": 12.54, "b": 7.534, "c": 5.905, "beta": 93.97}, "sites": [["Fe", "2a", 0, 0, 0], ["Al", "4i", 0.1766, 0, 0.63], ["Cl", "4i", 0.167, 0, 0.2609], ["Cl", "4i", 0.3392, 0, 0.7374], ["Cl", "8j", 0.0874, 0.2209, 0.7595]], "relaxed_in": "r²SCAN+U+rVV10 (U = 2.5 eV on Fe)", "starting_structure": "a calculated one from the Alexandria database"}, "ground_state": {"method": "r²SCAN+U+rVV10", "program": "dft", "energy_above_hull_meV_per_atom": 27, "magnetic_order": "antiferromagnetic", "kind_of_order_is_decided_in_this_method": false}, "notes_on_the_results": {"notes": ["They are fitted to E = −Σ J e·e over pairs of unit vectors, so a positive J favours parallel spins. There are 4 couplings, out to 9.1 Å, which take in those of longer bonds. The fit misses the energies by 0.00 meV per spin, where those energies span 0.48 meV per spin.", "All of one atom's couplings add up to: Fe +0.47 meV. In such a sum each counts as positive where it favours this order. In the model, parallel spins lie 0.48 meV per spin above this order, with the structure held.", "In the model this order is stable against every small turn, so no spiral, canting or other order lies lower.", "The remaining notes are on the crystal's structure and ground state.", "The crystal's relaxation moved far from the starting structure.", "The magnetic order is undecided, since the lowest states are too close to rank with confidence.", "The gap depends on the order: in r²SCAN+U+rVV10 and on the same k-points, another state, with a net moment of 4.0 μB per formula unit, has a gap that is 0.09 eV narrower."]}, "run_times": {"this_property": ["r²SCAN+U+rVV10 single point, 10 runs (22 atoms, spin-polarised): from 10 s (18 k-points) to 23 s (24 k-points) on 16 vCPUs (Intel Xeon), summing to 2.4 min.", "UppASD, classical Heisenberg Monte Carlo temperature scan with the model's ground state and spin waves (2 spins and 12 couplings per cell, supercells of some thousands of spins): 28 s on 16 vCPUs (AMD EPYC).", "Together these used 45 vCPU-minutes."]}}